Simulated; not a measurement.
{"formula": "Y6MoO12", "space_group": "R-3", "property": "point defect", "of": {"defect": "N on O's site", "site": ["O", "18f", 0.038, 0.1828, 0.8879]}, "method": {"name": "HSE06 supercell at one k-point, with the atoms relaxed from where r²SCAN left them after a search in PBEsol, and corrected for its size, with r²SCAN's changes of energy in a larger supercell of 152 atoms", "program": "VASP 6.6.1, with our DFT code for the band gap and the permittivities, and pydefect 0.10.1 for the correction", "known_error": "Only two deep acceptors' levels were checked, which were 0.06 and 0.13 eV deeper than measured; those tests had no larger supercell and no relaxation in the hybrid."}, "notes": ["Each charge's spin was chosen at a k-point that splits degenerate levels, and in PBEsol unless another came close there, so a higher one may be the true one. Only the nearest neighbours are listed, so longer bonds may be left out. An element's sites are numbered in the order in which the structure lists them.", "In such a compound of Mo, HSE06's gap may be too wide as well as too narrow, and the levels' depths err with it.", "The remaining notes are on the crystal's structure and ground state.", "The gap in r²SCAN is typically 20 to 30% too narrow, by our tests."], "caution": "Some of these results are doubtful; see the notes after them.", "values": {"host_band_gap_eV": 3.85, "stable_charges": null, "transition_levels": [{"charges": "+3/+2", "above_valence_band_eV": 1.48, "below_conduction_band_eV": 2.37}, {"charges": "+2/-1", "above_valence_band_eV": null, "below_conduction_band_eV": null}]}, "structure": {"cell": {"a": 9.75, "c": 9.326}, "sites": [["Y", "18f", 0.0424, 0.2551, 0.6439], ["Mo", "3a", 0, 0, 0], ["O", "18f", 0.032, 0.2235, 0.4003], ["O", "18f", 0.038, 0.1828, 0.8879]], "relaxed_in": "r²SCAN", "starting_structure": "a calculated one from the Materials Cloud three-dimensional crystals database, as copied in the data set Massive Atomic Diversity"}, "ground_state": {"method": "r²SCAN", "program": "our DFT code", "energy_above_hull_meV_per_atom": 0, "magnetic_order": "none"}, "notes_on_the_results": {"notes": ["Charges from +3 to −1 were calculated, in a supercell of 76 atoms whose images lie 9.8 Å apart. There, at one mean-value k-point, away from Γ, VASP relaxed 79 defect structures with PBEsol, and then, with r²SCAN, the best at each charge that the defect held. A relaxation stops, often at its first step in the second functional, once it is predicted to gain under 4 meV more in the first or 8 meV in the second, and that gain is counted. One that runs out of steps may have up to 50 meV left. The size correction (after Kumagai and Oba) uses a static permittivity of 18 to 32 by axis. Each of two sites of O had its own search through the charges. The numbers here are for the site O2, on which the defect costs least in r²SCAN, to within 0.05 eV, at a charge of +2.", "VASP then relaxed the perfect cell and six of the defect's structures in HSE06, on the same lattice. The perfect cell's atoms moved by up to 0.02 Å, which gained 0.09 eV, and the defect's structures were given the same moves beforehand. The valence-band top is the perfect cell's highest level, moved by r²SCAN's step from its k-point to the true top. The gap of 3.85 eV is HSE06's by our DFT code on r²SCAN's structure, plus the 0.21 eV by which relaxing widened it at the cell's k-point.", "The study in r²SCAN has these doubts. The closed shell at a charge of +1 came out unstable beside a stable open one, from whose structure it wasn't started. So a lower form or spin of it may have been missed, and its energy and levels aren't settled. That charge may be the lowest in mid-gap, so the energy there isn't settled. The hybrid started only from its structures, so a level beside a charge of +1 isn't settled here either.", "With r²SCAN, VASP also relaxed the states that are stable or nearly so in a larger supercell, of 152 atoms whose images lie 12.9 Å apart, and corrected them likewise. That changed their energies by +0.09 eV at +3, +0.04 eV at +2, +0.03 eV at +1, −0.06 eV at 0 and +0.03 eV at −1. HSE06 wasn't run in that cell, and its energies at those charges are given the same changes.", "As the Fermi level rises through the gap, the defect's charge seems to go from +3 to +2, then −1. (+3/+2) lies 1.48 eV above the valence-band top and 2.37 eV below the conduction-band bottom. (+2/−1) isn't settled, and came out 1.78 eV above the valence-band top and 2.08 eV below the conduction-band bottom. It takes more than one electron at once (negative U), and there the charge +1 lies 0.23 eV higher and 0 lies 0.69 eV higher.", "Counting from the valence-band top, the study from r²SCAN's energies, in HSE06's gap of 3.64 eV on r²SCAN's structure, has (+3/+2) at 1.36 eV; (+2/−1) at 1.67 eV. Not all of that study's levels are settled.", "At a charge of −1, it has 1 Mo at 1.72 Å and 3 Y at 2.41 to 2.75 Å, where O had 1 Mo at 1.92 Å and 3 Y at 2.38 to 2.69 Å. At a charge of +2, with one unpaired electron and 55% of the atoms' spin on one N, it has 1 O at 1.33 Å, 1 Mo at 2.08 Å and 1 Y at 2.38 Å, where O had 1 Mo at 1.92 Å and 3 Y at 2.38 to 2.69 Å (of which 2 Y are now 3.11 to 3.33 Å away), and lies 0.8 Å off the site, and one O atom has moved 1.3 Å towards the defect's site. At a charge of +3, with two unpaired electrons and 86% of the atoms' spin on one N and one O, it has 1 O at 1.26 Å and 1 Y at 2.45 Å, where O had 1 Mo at 1.92 Å and 3 Y at 2.38 to 2.69 Å (of which 2 Y are now 3.02 to 3.50 Å away and 1 Mo is now 2.34 Å away), and lies 0.9 Å off the site, and one O atom has moved 1.2 Å towards the defect's site.", "The defect's own relaxation in HSE06 gained 0.04 eV at +3, 0.03 eV at +2, 0.02 eV at +1, 0.11 eV at 0 and 0.02 eV at −1.", "The levels on the other site are only for information, and are from r²SCAN's energies in the first supercell, counted from HSE06's valence-band top. On O1 it costs 1.08 eV more in mid-gap, and has (+3/+2) at 1.71 eV; (+2/0) at 1.95 eV; (0/−1) at 2.46 eV."]}, "run_times": {"this_property": ["Our DFT code, r²SCAN single point (19 atoms, 54 k-points): 7 s on 4 vCPUs (Intel Xeon 6975P-C).", "Our DFT code, HSE06 single point with band energies (19 atoms, 54 k-points, bands at 5 k-points): 1.8 min on 16 vCPUs (AMD EPYC).", "Our DFT code, r²SCAN single point with band energies (19 atoms, 100 k-points, bands at 4 k-points): 10 s on 4 vCPUs (Intel Xeon Platinum 8488C).", "Our DFT code, r²SCAN DFPT Γ-point phonons, permittivity and Born charges with their ground state (19 atoms, 81 k-points, further k-points of its own for the field's response): 40 s on 16 vCPUs (AMD EPYC).", "pydefect, finite-size charge corrections, 100 runs: 2 to 4 s each on 4 vCPUs, summing to 4.6 min.", "Its runs, timed or not, include those on the perfect crystal, and the semilocal search for the defect's structures."]}}